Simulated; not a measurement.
{"formula": "LaY7O12", "space_group": "I2_12_12_1", "property": "core-level shift in X-ray photoemission", "of": {"line": "Y 3d", "reference": "yttrium, in space group 194"}, "method": {"name": "r²SCAN without spin–orbit coupling, with a core electron taken out of one atom in a supercell of 40 atoms, and the valence electrons relaxed (ΔSCF). Our own script subtracts the reference crystal's result", "program": "VASP 6.6.1, with our DFT code and pydefect 0.10.1 for a charged supercell's images", "known_error": "In our tests on 16 lines of oxides with a gap, 11 shifts were 0.4 to 1.5 eV above the measured ones, by 1.1 on average, and the others, which were Ti's and those of the narrow-gap Bi₂O₂Se, were up to 0.8 below them."}, "notes": ["The hole leaves the supercell charged. The screening part includes a correction of +0.65 eV for its periodic images, with the electrons' permittivity of 3.8 that our DFT code gives in r²SCAN.", "Counted from the valence band's top, as the known error's measurements of such crystals are too, a shift tells as much of that top as of the atom's charge. Counted from the Fermi level, as most spectra are, the line would lie higher by up to that top's real distance from the conduction band. The top is r²SCAN's, whose error differs between kinds of state, so a small shift between two crystals with unlike tops may be the functional's.", "The sites of Y are numbered as the structure lists them, and a value without a site is the mean over its atoms.", "A positive shift is a higher binding energy than the reference's. The initial-state part is from the level's depth in the ground state, and the screening part is positive where the hole is screened less well than in the reference. Satellites, vibrations and surfaces are left out.", "The level's depth is from the crystal's own cell, and the screening part from two runs of the supercell with the same settings, with the hole and without. There the hole's atom is a species of its own, and the others may have softer PAW files.", "The reference was calculated at its measured structure.", "The remaining notes are on the crystal's structure and ground state.", "The gap in r²SCAN is typically 20 to 30% too narrow, by our tests."], "structure": {"cell": {"a": 10.697, "b": 10.707, "c": 10.721}, "sites": [["La", "4c", 0, 0.25, 0.2214], ["Y", "4a", 0.2852, 0, 0.25], ["Y", "4a", 0.7786, 0, 0.25], ["Y", "4b", 0.25, 0.214, 0], ["Y", "4b", 0.25, 0.7178, 0], ["Y", "4c", 0, 0.25, 0.7172], ["Y", "8d", 0.0025, 0.4989, 0.9955], ["O", "8d", 0.0977, 0.141, 0.869], ["O", "8d", 0.104, 0.3658, 0.3765], ["O", "8d", 0.1289, 0.4001, 0.6432], ["O", "8d", 0.1335, 0.0897, 0.134], ["O", "8d", 0.1394, 0.1305, 0.5988], ["O", "8d", 0.146, 0.3711, 0.0971]], "relaxed_in": "r²SCAN", "starting_structure": "a guess, made by putting other elements into another crystal's structure, and relaxing or resizing it with learned potentials"}, "values": {"binding_energy_from_the_valence_band_top_eV": 154.75, "binding_energy_shift_eV": -1.05, "initial_state_part_eV": -3.47, "screening_part_eV": 2.43, "binding_energy_from_the_valence_band_top_by_site_eV": {"Y1": 154.76, "Y2": 154.73, "Y3": 154.73, "Y4": 154.73, "Y5": 154.65, "Y6": 154.84}, "binding_energy_shift_by_site_eV": {"Y1": -1.04, "Y2": -1.07, "Y3": -1.07, "Y4": -1.07, "Y5": -1.15, "Y6": -0.96}, "initial_state_part_by_site_eV": {"Y1": -3.46, "Y2": -3.49, "Y3": -3.49, "Y4": -3.49, "Y5": -3.6, "Y6": -3.4}, "screening_part_by_site_eV": {"Y1": 2.42, "Y2": 2.42, "Y3": 2.42, "Y4": 2.42, "Y5": 2.45, "Y6": 2.44}, "counted_from": "the valence band's top", "reference_counted_from": "the Fermi level"}, "ground_state": {"method": "r²SCAN", "program": "our DFT code", "energy_above_hull_meV_per_atom": 13, "magnetic_order": "none"}, "run_times": {"this_property": ["Our DFT code, r²SCAN DFPT permittivity and Born charges with their ground state (40 atoms, 3×3×3 k-mesh, further k-points of its own for the field's response): 55 s on 16 vCPUs (AMD EPYC).", "pydefect, image-charge correction: 2 s on 4 vCPUs (AMD EPYC).", "Its runs, timed or not, include those on its reference."]}}